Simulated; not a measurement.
{"material": "amorphous SiO₂/largely crystalline HfO₂ with an oxide layer of 75% Ti and 25% Bi", "family": "dipole layers between amorphous silica and largely crystalline hafnia", "design": {"dopant": "Ti", "codopant": "Bi", "share": 25}, "added_cations_1e14_per_cm2": {"Bi": 1.81, "Ti": 5.44}, "method": "Learned potentials made this structure. NEP89 quenched the two films, and PET-MAD relaxed them, and then, with every mass set to 25 u, melted the middle of the stack at 5000 K, held it at 3200 K for 4.5 ps, cooled it to 1400 K in 9 ps and then to 100 K, and relaxed it. r²SCAN at 500 eV (PAW, Γ point, dipole correction) then relaxed it for up to 12 steps, towards 0.12 eV/Å. Atoms tagged 0 stayed where the potentials put them, and those tagged 2 moved as one body. The undoped stacks' and crystalline oxides' values were calculated beforehand in the DFT code, with the same PAW files. A threshold shift is the vacuum step of a blank, which is the same stack with a layer of HfO₂, less this stack's.", "check_against_measurements": "This method missed its check: for six elements, differences between mean shifts were 0.32 V off, where 0.25 was allowed and predicting no change gives 0.44. That supports a large change's direction, and not its size. The other quantities are unchecked. No measured shift was compared for Bi. Measured with Ti alone, in other stacks: about +0.25 V for 1 nm of its oxide (Maeng et al., Applied Physics Letters 96, 082905, 2010).", "limits": "There is no silicon channel, gate metal or fixed charge, and the layer was put at the interface by hand. The potentials have no explicit long-range electrostatics. PET-MAD's energies favour large dipoles more than r²SCAN's do, so it probably exaggerates differences between layers. The slab's free faces can set its gap. The melt's height is fixed by an assumed volume for each oxide, which the added thickness mostly repeats.", "note": "This is one small glass. Its step scatters from glass to glass by 0.6 to 1.2 V, depending on the layer, so only the mean of many is a prediction. A state's shares are as the DFT code divides it among the atoms, and another division would give other shares.", "zero_of_the_shifts": "The blank only adds HfO₂ to HfO₂, which should shift nothing, yet its vacuum step lies 0.26 ± 0.05 V from that of the stack with no layer, for an unknown cause. So the zero of these shifts is unsure by about that much, and those from the blank were mostly more negative than the measured ones.", "threshold_shift_of_all_cells_V": {"mean": -0.28, "standard_error": 0.057, "cells": 126, "mean_from_the_stack_with_no_layer": -0.018}, "r2SCAN": {"vacuum_step_hafnia_less_silica_eV": -1.972, "slab_gap_eV": 2.513, "highest_filled_state_shares": {"O": 0.95, "Si": 0.05, "Hf": 0.0, "Ti": 0.0, "Bi": 0.0}, "lowest_empty_state_shares": {"O": 0.19, "Si": 0.01, "Hf": 0.02, "Ti": 0.78, "Bi": 0.01}, "threshold_shift_V": 0.076, "largest_force_left_eV_per_angstrom": 0.079, "dopants": {"Bi": {"effective_coordination_number": 3.92, "oxygen_bond_angstrom": 2.22, "share_of_its_oxygens_on_Si": 0.44, "share_of_its_oxygens_on_Hf": 0.44}, "Ti": {"effective_coordination_number": 4.86, "oxygen_bond_angstrom": 1.899, "share_of_its_oxygens_on_Si": 0.42, "share_of_its_oxygens_on_Hf": 0.65}}, "Si_O_Si_bridges": 42, "oxygens_on_one_Si": 14, "O_O_bonds": 0}, "structure_from_the_learned_potentials": {"cell_angstrom": [10.5, 10.5, 29.0], "elements": "O O O O Si Si O Si Si Si Si O O Si O O O O Si O O O Si O O O Si Si O Si Si Si Si O O O O Si O O O Si O Si O O O O Si O O O O O O Si Si O Si O O O O O Si O O O O Si O O Hf O O O O O O O O O O O O O O Hf O Hf O Hf O O Hf O O O O O Hf Hf O Hf O O O O O Hf O Hf Hf Hf O Hf O Hf O Hf O O O O O O Hf Hf Hf O Hf O O O Hf Hf Hf O O O O Hf Hf O O Ti O O Ti O O O Ti Bi O O O O O O O Bi Ti O Ti Ti O", "tags": "11100110101111110100100100100100010101110111101110000011010011101010010111211112112221122211221212112121222222211222121212121112221211212112111211111111111111111111111", "positions_angstrom": [[1.597, 3.061, 10.538], [2.911, 4.16, 18.213], [10.323, 7.038, 15.417], [1.158, 9.436, 7.262], [10.282, 9.322, 8.068], [8.674, 3.118, 14.092], [6.43, 9.282, 13.28], [3.871, 9.848, 6.576], [1.858, 1.709, 11.433], [7.702, 5.45, 6.528], [3.882, 0.193, 9.486], [5.998, 3.018, 11.175], [1.733, 5.699, 11.055], [9.191, 8.186, 15.133], [4.046, 7.248, 10.807], [8.759, 1.326, 10.313], [6.388, 6.367, 6.329], [3.089, 6.631, 13.177], [8.786, 3.986, 8.921], [4.925, 8.612, 6.406], [10.276, 4.59, 9.365], [4.45, 1.598, 8.898], [5.206, 7.167, 7.089], [6.741, 0.769, 11.595], [5.641, 7.363, 8.654], [8.546, 9.056, 5.488], [3.478, 6.0, 14.647], [4.771, 2.083, 7.384], [7.656, 3.997, 5.793], [1.308, 4.552, 9.929], [1.164, 9.407, 5.65], [3.706, 4.853, 7.984], [9.131, 0.048, 5.891], [4.814, 4.593, 9.147], [3.899, 6.18, 7.049], [8.079, 3.626, 10.28], [9.299, 10.493, 7.521], [7.563, 2.252, 11.182], [8.809, 9.677, 11.772], [4.599, 4.717, 14.554], [9.624, 7.906, 7.608], [9.734, 0.156, 10.814], [4.102, 4.73, 11.636], [7.168, 9.76, 11.9], [4.897, 9.614, 10.144], [0.422, 7.996, 5.242], [8.238, 4.19, 18.327], [6.382, 5.713, 10.71], [5.4, 4.429, 10.664], [3.931, 3.467, 7.153], [6.352, 2.299, 7.252], [4.395, 0.877, 6.341], [0.125, 0.099, 5.185], [2.744, 9.601, 5.392], [2.862, 6.463, 16.136], [5.972, 4.206, 15.427], [9.46, 7.758, 5.972], [10.363, 9.64, 9.659], [7.792, 2.586, 6.599], [8.871, 6.288, 5.752], [8.543, 7.797, 13.704], [6.77, 8.33, 10.954], [6.569, 6.346, 13.29], [8.246, 1.367, 5.609], [5.308, 8.026, 10.116], [8.867, 2.793, 7.81], [2.162, 4.754, 14.556], [2.251, 5.004, 8.683], [7.91, 5.144, 8.133], [3.224, 6.099, 11.648], [3.472, 9.816, 8.164], [2.809, 0.668, 10.596], [1.989, 2.318, 18.178], [5.65, 9.346, 19.553], [1.416, 9.406, 23.812], [5.541, 7.392, 17.826], [0.348, 9.689, 19.794], [3.144, 7.712, 18.276], [5.782, 3.927, 18.275], [6.658, 5.907, 23.815], [8.708, 9.978, 17.73], [6.517, 5.406, 16.316], [1.73, 7.655, 21.996], [9.473, 9.41, 23.763], [9.47, 5.914, 23.77], [8.529, 1.811, 17.689], [2.056, 2.408, 16.066], [5.511, 0.658, 23.384], [4.26, 4.165, 21.802], [8.102, 5.911, 22.293], [3.132, 9.439, 20.14], [4.533, 7.597, 19.751], [4.26, 0.658, 21.797], [6.986, 4.16, 22.0], [6.93, 5.753, 18.304], [6.985, 0.659, 21.999], [0.394, 5.706, 19.644], [4.216, 5.918, 23.761], [5.629, 5.873, 19.886], [9.802, 9.694, 15.333], [5.514, 4.159, 23.387], [4.601, 0.664, 19.707], [6.984, 7.659, 22.002], [4.366, 4.112, 19.718], [1.733, 0.658, 21.995], [9.512, 0.659, 21.809], [9.472, 2.409, 23.764], [6.659, 9.409, 23.815], [1.731, 4.161, 21.99], [2.848, 9.407, 22.279], [4.217, 9.41, 23.752], [9.475, 0.602, 19.36], [1.844, 9.43, 18.48], [0.268, 0.657, 23.39], [9.512, 4.161, 21.81], [5.51, 7.658, 23.388], [3.273, 0.704, 18.164], [0.268, 4.158, 23.391], [8.114, 7.445, 18.309], [0.266, 7.656, 23.394], [9.4, 1.931, 14.961], [1.414, 5.904, 23.814], [8.339, 9.42, 20.127], [1.415, 2.411, 23.807], [8.315, 2.315, 20.152], [3.103, 2.383, 20.078], [3.286, 2.886, 14.587], [2.851, 5.909, 22.282], [8.1, 9.409, 22.291], [4.218, 2.41, 23.751], [9.638, 4.17, 19.738], [6.659, 2.409, 23.811], [6.032, 0.999, 18.045], [5.29, 9.509, 16.553], [8.102, 2.409, 22.29], [9.604, 7.71, 19.662], [2.85, 2.41, 22.277], [0.314, 2.489, 19.29], [5.113, 2.868, 15.937], [9.513, 7.656, 21.809], [0.576, 4.879, 17.019], [1.835, 6.003, 18.265], [6.92, 9.067, 17.915], [4.26, 7.657, 21.799], [8.406, 5.915, 20.21], [7.014, 2.584, 18.715], [7.197, 3.555, 14.624], [7.024, 0.714, 15.526], [4.045, 8.052, 16.55], [0.632, 7.752, 18.238], [2.544, 9.208, 16.402], [3.933, 0.907, 14.958], [5.326, 0.887, 16.14], [7.976, 6.427, 11.767], [5.675, 2.373, 20.118], [7.685, 8.244, 15.904], [0.773, 0.537, 17.501], [2.452, 2.144, 12.902], [8.394, 2.674, 12.578], [4.736, 7.305, 14.961], [3.09, 5.926, 20.089], [1.445, 0.243, 15.384], [8.696, 0.732, 16.19], [9.692, 4.4, 14.313], [0.448, 5.295, 15.306], [6.586, 7.802, 14.324], [0.487, 0.828, 11.635]]}, "structure_after_r2SCAN": {"cell_angstrom": [10.5, 10.5, 29.0], "elements": "O O O O Si Si O Si Si Si Si O O Si O O O O Si O O O Si O O O Si Si O Si Si Si Si O O O O Si O O O Si O Si O O O O Si O O O O O O Si Si O Si O O O O O Si O O O O Si O O Hf O O O O O O O O O O O O O O Hf O Hf O Hf O O Hf O O O O O Hf Hf O Hf O O O O O Hf O Hf Hf Hf O Hf O Hf O Hf O O O O O O Hf Hf Hf O Hf O O O Hf Hf Hf O O O O Hf Hf O O Ti O O Ti O O O Ti Bi O O O O O O O Bi Ti O Ti Ti O", "tags": "11100110101111110100100100100100010101110111101110000011010011101010010111211112112221122211221212112121222222211222121212121112221211212112111211111111111111111111111", "positions_angstrom": [[1.546, 3.025, 10.443], [2.617, 3.948, 18.031], [10.217, 6.931, 15.2], [1.158, 9.436, 7.262], [10.282, 9.322, 8.068], [8.599, 2.999, 13.972], [6.305, 9.211, 13.227], [3.871, 9.848, 6.576], [1.767, 1.668, 11.322], [7.702, 5.45, 6.528], [3.876, 0.185, 9.475], [5.982, 2.988, 11.089], [1.655, 5.662, 11.02], [9.06, 8.056, 14.953], [3.984, 7.218, 10.759], [8.62, 1.232, 10.179], [6.388, 6.367, 6.329], [2.955, 6.557, 13.092], [8.786, 3.986, 8.921], [4.925, 8.612, 6.406], [10.256, 4.618, 9.325], [4.45, 1.598, 8.898], [5.206, 7.167, 7.089], [6.64, 0.708, 11.532], [5.641, 7.363, 8.654], [8.546, 9.056, 5.488], [3.36, 5.842, 14.506], [4.771, 2.083, 7.384], [7.656, 3.997, 5.793], [1.274, 4.531, 9.881], [1.164, 9.407, 5.65], [3.706, 4.853, 7.984], [9.131, 0.048, 5.891], [4.834, 4.591, 9.107], [3.899, 6.18, 7.049], [8.118, 3.6, 10.3], [9.299, 10.493, 7.521], [7.504, 2.171, 11.103], [8.732, 9.686, 11.77], [4.483, 4.567, 14.397], [9.624, 7.906, 7.608], [9.63, 0.126, 10.758], [4.036, 4.685, 11.558], [7.085, 9.71, 11.869], [4.853, 9.585, 10.165], [0.422, 7.996, 5.242], [7.941, 3.957, 18.152], [6.315, 5.709, 10.706], [5.371, 4.409, 10.626], [3.931, 3.467, 7.153], [6.352, 2.299, 7.252], [4.395, 0.877, 6.341], [0.125, 0.099, 5.185], [2.744, 9.601, 5.392], [2.717, 6.274, 15.99], [5.863, 4.055, 15.239], [9.46, 7.758, 5.972], [10.316, 9.596, 9.663], [7.792, 2.586, 6.599], [8.871, 6.288, 5.752], [8.425, 7.74, 13.512], [6.738, 8.274, 10.935], [6.535, 6.198, 13.252], [8.246, 1.367, 5.609], [5.27, 7.999, 10.106], [8.867, 2.793, 7.81], [2.067, 4.591, 14.386], [2.251, 5.004, 8.683], [7.91, 5.144, 8.133], [3.157, 6.053, 11.565], [3.472, 9.816, 8.164], [2.737, 0.627, 10.528], [1.696, 2.098, 17.995], [5.354, 9.157, 19.359], [1.09, 9.18, 23.619], [5.29, 7.203, 17.674], [0.053, 9.491, 19.579], [2.87, 7.53, 18.085], [5.475, 3.741, 18.094], [6.332, 5.681, 23.622], [8.491, 9.767, 17.574], [6.343, 5.231, 16.185], [1.404, 7.429, 21.802], [9.148, 9.184, 23.569], [9.144, 5.688, 23.576], [8.234, 1.579, 17.571], [1.905, 2.217, 15.898], [5.185, 0.432, 23.19], [3.935, 3.939, 21.609], [7.777, 5.685, 22.1], [2.822, 9.207, 19.957], [4.237, 7.406, 19.569], [3.934, 0.432, 21.604], [6.66, 3.934, 21.806], [6.658, 5.546, 18.178], [6.659, 0.433, 21.806], [0.084, 5.474, 19.406], [3.89, 5.692, 23.567], [5.314, 5.668, 19.728], [9.636, 9.569, 15.176], [5.189, 3.933, 23.194], [4.299, 0.448, 19.522], [6.659, 7.433, 21.808], [4.058, 3.911, 19.528], [1.408, 0.432, 21.802], [9.187, 0.433, 21.616], [9.146, 2.183, 23.571], [6.333, 9.183, 23.622], [1.405, 3.935, 21.796], [2.522, 9.181, 22.086], [3.892, 9.184, 23.559], [9.157, 0.394, 19.22], [1.556, 9.235, 18.264], [-0.058, 0.431, 23.197], [9.186, 3.935, 21.617], [5.184, 7.432, 23.194], [2.949, 0.477, 18.029], [-0.057, 3.932, 23.197], [7.863, 7.225, 18.138], [-0.06, 7.43, 23.2], [9.311, 1.882, 14.938], [1.089, 5.678, 23.62], [8.019, 9.192, 19.93], [1.089, 2.185, 23.613], [7.997, 2.108, 19.984], [2.792, 2.177, 19.894], [3.185, 2.748, 14.466], [2.525, 5.683, 22.088], [7.775, 9.183, 22.098], [3.892, 2.184, 23.558], [9.339, 3.938, 19.554], [6.333, 2.183, 23.618], [5.712, 0.816, 17.829], [5.157, 9.307, 16.334], [7.777, 2.183, 22.096], [9.342, 7.489, 19.467], [2.524, 2.184, 22.084], [0.005, 2.269, 19.099], [5.045, 2.672, 15.694], [9.187, 7.43, 21.616], [0.364, 4.722, 16.754], [1.571, 5.805, 18.065], [6.715, 8.865, 17.769], [3.934, 7.431, 21.606], [8.092, 5.685, 20.017], [6.706, 2.381, 18.527], [7.118, 3.468, 14.446], [6.945, 0.537, 15.329], [3.855, 7.877, 16.4], [0.362, 7.54, 18.056], [2.346, 9.033, 16.208], [3.764, 0.717, 14.813], [5.222, 0.675, 15.901], [7.97, 6.346, 11.706], [5.37, 2.16, 19.924], [7.568, 8.031, 15.747], [0.526, 0.363, 17.231], [2.36, 2.055, 12.798], [8.369, 2.443, 12.501], [4.595, 7.134, 14.838], [2.776, 5.723, 19.895], [1.336, 0.099, 15.143], [8.588, 0.575, 16.041], [9.588, 4.312, 14.06], [0.339, 5.188, 15.061], [6.432, 7.678, 14.214], [0.375, 0.844, 11.546]]}, "run_times": ["melt and quench of 2 cells with the learned potential PET-MAD, 64 runs (167 atoms): 2,158 to 6,281 s each on 4 vCPUs (AMD EPYC, Intel Xeon).", "r²SCAN relaxation, 128 runs (167 atoms): 103 to 1,185 s each on 16 vCPUs (AMD EPYC, Intel Xeon).", "HSE06 single point, 4 runs (167 atoms): 488 to 725 s each on 16 vCPUs (AMD EPYC, Intel Xeon)."]}